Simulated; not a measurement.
{"formula": "NaSH", "space_group": "P2_1/m", "property": "lattice thermal conductivity", "of": {"temperature_K": 300}, "method": {"name": "the phonons' Boltzmann equation with three-phonon, four-phonon and isotope scattering, and wave-like tunnelling between branches, on forces from r²SCAN", "program": "The DFT code, phono3py 4.13 and FourPhonon 1.3, with our own scripts for the force constants", "known_error": "In our tests near 300 K, some in PBEsol, crystals that were too anharmonic for this method or had imaginary modes came out at 0.3 to 4 times the measured value."}, "notes": ["The crystal is taken as perfectly ordered, and any mixing of its elements on one kind of site, as in a solid solution, would usually lower the conductivity, and greatly if their masses differ widely.", "Wavevectors q are in the reciprocal axes of the conventional cell.", "The remaining notes are on the crystal's structure and ground state.", "The gap in r²SCAN is typically 20 to 30% too narrow, by our tests."], "caution": "Some of these results are doubtful; see the notes after them.", "structure": {"cell": {"a": 3.916, "b": 4.448, "c": 5.937, "beta": 99.85}, "sites": [["Na", "2e", 0.2374, 0.25, 0.2669], ["H", "2e", 0.5482, 0.25, 0.8965], ["S", "2e", 0.244, 0.25, 0.7513]], "relaxed_in": "r²SCAN", "starting_structure": "a calculated one from the Materials Project"}, "values": {"conductivity_W_per_m_K": null}, "ground_state": {"method": "r²SCAN", "program": "dft", "energy_above_hull_meV_per_atom": 0, "magnetic_order": "none"}, "notes_on_the_results": {"notes": ["The conductivity isn't settled, since at 300 K the calculated widths of its phonons are on average 42.1% of their frequencies, counting none as over 100%, and we trust this perturbation theory only up to 8%. Without four-phonon scattering, whose calculated rates are unsure once they are so high, the mean width would be 8.3%. The fitted force constants give no imaginary phonon.", "The solution itself came to 1.15 W/(m K), as a mean over directions. That and the figures below may be far off, and count as no values. In our tests, crystals that were too anharmonic mostly came out at 0.4 to 0.9 times their measured conductivities, but CuI at 4 times. The force constants were fitted to the forces in 244 randomly displaced supercells, with Born charges found by perturbation theory with r²SCAN.", "By direction, the solution came to 1.58 W/(m K) along a, 0.64 along b and 0.98 along c, and its principal values are 0.62, 0.64 and 2.18. The lowest lies 29° from c.", "The heat capacity is 1.95 MJ/(m³ K). In displacements as large as classical thermal motion's, the cubic forces are 29% of the harmonic ones. The strongest bonds set that figure, which says little of a loosely held atom. Over all the modes, most of which carry little heat, the phonons' widths are on average 42.1% of their frequencies, and would be 8.3% without four-phonon scattering. Four-phonon collisions make 63% of the scattering of those that carry the heat.", "Half of the heat is carried by phonons below 66 cm⁻¹, and nine tenths below 157, in a spectrum that reaches 2639 and whose widest gap runs from 530 to 2625. Half is carried by free paths of over 1.2 nm, in modes that hold 2.5% of the heat capacity. Half is carried by phonons that are faster than 2.4 km/s, and half by those that live longer than 0.51 ps. These medians follow whichever modes still carry the heat, so more scattering can raise them. Those figures are of the mean over directions. In the worst one, half of the heat is carried by modes that hold 1.5% of the heat capacity, and the carriers' velocities have a median component that way of 1.5 km/s, and their lifetimes a median of 0.50 ps. In the best, those are 0.85%, 2.0 km/s and 0.72 ps.", "By frequency, in steps of 20 cm⁻¹ from zero, the shares of the heat are 8, 22, 16, 13, 10, 9, 6, 6, 4 and 2%, with 3% above 200. By branch, counted from the lowest at each wavevector, the first 6 carry 18, 25, 24, 7, 5 and 4%, and the other 12 together 17%.", "These are the 8 modes with the largest shares of the heat on this mesh of 2,145 wavevectors, each with its number of equivalent wavevectors, its frequency, speed and lifetime, and their joint share: branch 3 at q = (1/15, 0, 0), ×2, 26 cm⁻¹, 4.5 km/s, 6.7 ps, 2.8%; branch 1 at q = (1/15, 0, 0), ×2, 15 cm⁻¹, 2.6 km/s, 15 ps, 2.1%; branch 3 at q = (1/15, 0, 1/11), ×2, 39 cm⁻¹, 4.6 km/s, 5.3 ps, 1.8%; branch 2 at q = (1/15, 1/13, 0), ×4, 22 cm⁻¹, 2.7 km/s, 5.9 ps, 1.5%; branch 3 at q = (0, 1/13, 1/11), ×4, 35 cm⁻¹, 4.4 km/s, 2.2 ps, 1.4%; branch 3 at q = (0, 0, 1/11), ×2, 25 cm⁻¹, 4.7 km/s, 3.5 ps, 1.4%; branch 3 at q = (0, 1/13, 0), ×2, 26 cm⁻¹, 4.4 km/s, 2.8 ps, 1.1%; branch 3 at q = (1/15, 0, −1/11), ×2, 31 cm⁻¹, 4.2 km/s, 3.4 ps, 1.1%. The modes nearest Γ also stand for the longer waves that the mesh misses, so their shares, and those of the lowest frequencies, depend on the mesh. The four-phonon rates are sampled at random, so the lifetime and share of a mode that is scattered mostly that way can be far off.", "It would be 86% higher without four-phonon scattering, the same with one isotope of each element, and the same by relaxation times. Tunnelling between modes gives 69% of it, or 0.80 W/(m K), which is left out of the shares of the heat above. Our own correction for the longest sound waves, which phono3py's mesh samples poorly, gives 3% of the conductivity. In grains of 100 nm, whose walls scatter every phonon, it is 1.13 W/(m K), or 98% as much. That includes 0.80 W/(m K) of tunnelling, which was calculated again with the walls' scattering added to the modes' widths. Of the heat in those grains, tunnelling aside, half is carried below 70 cm⁻¹ and nine tenths below 159, and the lowest three branches carry 64%. With tunnelling, the conductivity within such a grain is 1.55 W/(m K) along a, 0.63 along b and 0.96 along c. Tunnelling isn't calculated again for the mean values without four-phonon scattering and with one isotope of each element, but is held at 0.80 W/(m K).", "By the fitted force constants, the lowest optical mode at Γ is 84 cm⁻¹, moving the atoms mostly along b, with 53% of its kinetic energy on S and 46% on Na; and the lowest mode of the waves that double the cell, at q = (0, 0, 1/2), is 52 cm⁻¹, moving the atoms mostly along b, with 63% of its kinetic energy on S and 36% on Na. A mode can be low because its atoms are heavy, so these shares needn't show which atom is held most loosely.", "At 300 K its phonons are strongly damped. Heat then also shifts their frequencies, which is left out, and can change the value by a third or more. The widths and the four-phonon share may be too high, and the conductivity too low, since the crystal has stiff bonds, with phonons up to 2639 cm⁻¹, and where such bonds swing, as in a molecular ion, this method can overstate four-phonon scattering. Hydrogen's zero-point motion is large, and its effect on the force constants is left out. In our test, r²SCAN gave LiH 1.5 times its measured conductivity, and NaH 3 times a pressed pellet's.", "A separate calculation of its harmonic spectrum, by frozen waves, found no imaginary mode at its own wavevectors."]}, "run_times": {"this_property": ["Drawing of randomly displaced supercells: 1 s on 4 vCPUs (AMD EPYC).", "r²SCAN single point, 244 runs: from 6 s (18 atoms, 18 k-points) to 14 s (30 atoms, 18 k-points) on 4 vCPUs (AMD EPYC), summing to 37 min.", "r²SCAN single point, 4 runs (30 atoms): from 5 s to 7 s (both of those: 20 k-points) on 16 vCPUs (AMD EPYC), summing to 24 s.", "r²SCAN DFPT permittivity and Born charges with their ground state (6 atoms, 90 k-points, further k-points of its own for the field's response): 18 s on 4 vCPUs (AMD EPYC).", "phono3py and FourPhonon, phonon Boltzmann transport with three-phonon scattering and randomly sampled four-phonon processes, after a fit of force constants to given forces (6 atoms, 2,145 three-phonon q-points): 5.5 min on 16 vCPUs (AMD EPYC).", "Together these used 4.1 vCPU-hours."]}}